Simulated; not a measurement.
{"material": "amorphous Tb₀.₆In₀.₄O₁.₅ on monolayer WSe₂", "family": "amorphous insulators on monolayer channels", "design": {"channel": "WSe2", "host": "Tb", "guest": "In", "share": 0.4, "nitrogen": 0}, "what": "one periodic stack of amorphous Tb₀.₆In₀.₄O₁.₅ and monolayer WSe₂, with two interfaces", "formula": "In20Tb30W12H8O79Se24", "method": "A stack is periodic, with one perfect trigonal prismatic sheet of 12 formula units between the two faces of a film of the insulator. The film was melted and quenched alone by the learned potential PET-MAD, with every mass set to 25 u, and four hydrogens on each face, which extra anions balance (two H₂O in an oxide). Restraints kept it within 21 Å, the anions apart, and each hydrogen on an anion near its face. That potential, with D3's dispersion, laid the sheet on the film and set the stack's height. Then r²SCAN+rVV10 relaxed its atoms for up to about eight steps at Γ, and r²SCAN at one other k-point lined up the sheet and the film's middle by the potentials at their atoms. The insulator's edges are medians over 6 cells of the glass alone, which PET-MAD quenched and r²SCAN relaxed. They are from PBE0 with 1/ε∞ of exact exchange, in one snapshot of PET-MAD's zero-point and 300 K vibrations. The sheet is cut from the 2H crystal, as r²SCAN+rVV10 relaxes that. Its edges are the free sheet's in HSE06, each moved as spin–orbit coupling moves r²SCAN's. The code is our DFT code, but for the crystal, the spin–orbit shifts and the glass's ε∞, which are VASP's.", "check_against_measurements": {"summary": "This method failed its check, against 20 barriers for holes by photoemission on MoS₂ and WS₂ of one or more layers. A change of insulator was 1.31 eV off (root mean square), where 0.5 was allowed and predicting no change gives 1.28. The values were 1.0 eV off, and the worst, one each of TiO₂ and ZnO, 2.5 eV. Three changes of channel on silica were 0.95 eV off, against 0.57. Six conduction edges by internal photoemission were from 0.4 eV too low to 1.4 eV too high. These figures are from before hydrogen was tethered to the anions in the melt. The channel's gap, which the barrier for electrons subtracts, is unchecked, as are the density, the permittivity and the bonds.", "properties": {}}, "known_limit": "Where our DFT code holds a lanthanide's 4f shell in the core, it uses pslibrary's PAW files with an added f projector. That projector was set by agreement with VASP, so a repeat in VASP isn't wholly independent.", "caveats": ["The barriers rest on the dipoles of the film's faces, which the potential and the assumed amount of hydrogen set, and the standard errors leave that out. The potential feels no long-range field, and nothing keeps a film unpolarised. So a stack's barriers are for the film's middle, between faces whose own can differ by 2 eV. An insulator that is grown on a sheet may meet it quite differently, and its screening of the sheet's gap isn't included.", "A stack has a gap if r²SCAN gives it over 0.3 eV at its one k-point. The others are averaged in, and the mean is unsound if they are the majority.", "The learned potential treated Tb as Y. DFT has Tb with its 4f shell in the core, so the edges leave out any 4f levels.", "By our own rule, a cell is partly crystallised if its cations' strongest Bragg peak is over half a perfect crystal's. Glassy ones have 0.15 to 0.4 of it, and some lie between.", "The hybrid's gaps of these glasses can miss those of real films by about 2 eV either way. Silica's is 9.9 eV against a measured 8.9 (Afanas'ev and Stesmans, 2000).", "The quick quench leaves defects in some films, such as molecules of water, or silicon with under four anions."], "this_stack": {"electron_barrier_ev": 0.84, "hole_barrier_ev": 1.653, "r2scan_gap_at_one_k_point_ev": 2.038}, "mean_of_all_stacks": {"electron_barrier_ev": 1.053, "hole_barrier_ev": 1.439, "percent_with_a_gap": 93.75}, "partly_crystallised": false, "strongest_bragg_peak_of_the_cations": 0.403, "closest_pair_across_without_hydrogen": {"atoms": "Se–O", "angstrom": 2.81}, "hydrogens_on_no_anion": 0, "oxygens_with_two_or_more_hydrogens": 0, "quench_ps": 15.0, "structure_from_learned_potential": {"lattice_angstrom": [[11.424, 0.0, 0.0], [-5.712, 9.894, 0.0], [0.0, 0.0, 24.675]], "sites_fractional": [["W", 0.1844, 0.7036, 0.0544], ["Se", 0.8509, 0.3704, 0.9857], ["Se", 0.8514, 0.3689, 0.1212], ["W", 0.3513, 0.0376, 0.0536], ["Se", 0.016, 0.703, 0.9883], ["Se", 0.0173, 0.7023, 0.1219], ["W", 0.1839, 0.2016, 0.0532], ["Se", 0.8508, 0.8693, 0.9865], ["Se", 0.8482, 0.8688, 0.1212], ["W", 0.352, 0.5364, 0.0526], ["Se", 0.0174, 0.201, 0.986], ["Se", 0.0184, 0.2032, 0.1211], ["W", 0.5195, 0.87, 0.0545], ["Se", 0.1838, 0.5379, 0.9865], ["Se", 0.183, 0.533, 0.1194], ["W", 0.5181, 0.3709, 0.0522], ["Se", 0.183, 0.0334, 0.9862], ["Se", 0.1857, 0.0374, 0.1215], ["W", 0.6829, 0.7019, 0.0536], ["Se", 0.35, 0.3687, 0.985], ["Se", 0.3508, 0.3695, 0.1201], ["W", 0.851, 0.0367, 0.0538], ["Se", 0.5185, 0.7046, 0.9858], ["Se", 0.5161, 0.7011, 0.1212], ["W", 0.6857, 0.2043, 0.0531], ["Se", 0.3538, 0.8708, 0.9881], ["Se", 0.3517, 0.8711, 0.1209], ["W", 0.8495, 0.535, 0.0542], ["Se", 0.5184, 0.2024, 0.9855], ["Se", 0.5188, 0.2063, 0.119], ["W", 0.017, 0.8701, 0.0549], ["Se", 0.6859, 0.5375, 0.9857], ["Se", 0.6819, 0.5351, 0.121], ["W", 0.016, 0.3674, 0.0529], ["Se", 0.6847, 0.0362, 0.9863], ["Se", 0.685, 0.0384, 0.1213], ["O", 0.124, 0.6573, 0.427], ["In", 0.5141, 0.2184, 0.8139], ["Tb", 0.7768, 0.8365, 0.2679], ["Tb", 0.286, 0.6491, 0.8419], ["O", 0.366, 0.8945, 0.4616], ["O", 0.1148, 0.4312, 0.3746], ["O", 0.659, 0.5195, 0.5477], ["In", 0.483, 0.151, 0.6827], ["O", 0.8166, 0.6352, 0.2557], ["O", 0.4262, 0.3396, 0.7693], ["O", 0.3695, 0.4706, 0.4162], ["In", 0.5352, 0.3955, 0.6114], ["Tb", 0.5865, 0.9437, 0.4597], ["O", 0.1333, 0.3744, 0.4908], ["In", 0.0234, 0.6628, 0.7717], ["O", 0.6358, 0.9199, 0.2593], ["O", 0.9394, 0.2611, 0.7661], ["Tb", 0.3887, 0.8326, 0.575], ["O", 0.88, 0.1969, 0.5671], ["O", 0.2461, 0.7862, 0.7808], ["O", 0.0635, 0.5561, 0.7008], ["Tb", 0.5168, 0.6813, 0.3714], ["O", 0.457, 0.5896, 0.8371], ["In", 0.9528, 0.248, 0.4415], ["Tb", 0.738, 0.0758, 0.7357], ["O", 0.2067, 0.6533, 0.5374], ["O", 0.3593, 0.2138, 0.6459], ["Tb", 0.0701, 0.2485, 0.3159], ["O", 0.0381, 0.8131, 0.5787], ["O", 0.2376, 0.9112, 0.2975], ["O", 0.9253, 0.696, 0.7002], ["O", 0.8257, 0.2434, 0.3676], ["In", 0.2487, 0.1895, 0.7318], ["In", 0.4106, 0.1126, 0.4855], ["Tb", 0.8767, 0.6891, 0.423], ["O", 0.5561, 0.3322, 0.3164], ["O", 0.8916, 0.0388, 0.3119], ["O", 0.5725, 0.862, 0.7413], ["O", 0.16, 0.1692, 0.8122], ["O", 0.9025, 0.3848, 0.4708], ["Tb", 0.3679, 0.8018, 0.7116], ["In", 0.2033, 0.283, 0.5451], ["Tb", 0.8949, 0.9573, 0.4025], ["O", 0.3148, 0.978, 0.5512], ["O", 0.827, 0.9781, 0.8011], ["O", 0.8188, 0.4815, 0.7742], ["Tb", 0.2831, 0.249, 0.4101], ["O", 0.2386, 0.2151, 0.3188], ["O", 0.394, 0.4387, 0.5679], ["In", 0.9812, 0.1582, 0.8317], ["O", 0.598, 0.6519, 0.2972], ["Tb", 0.9288, 0.8856, 0.7386], ["O", 0.8403, 0.9971, 0.6815], ["O", 0.9096, 0.5093, 0.6037], ["Tb", 0.6303, 0.5065, 0.7488], ["O", 0.5957, 0.4282, 0.8448], ["Tb", 0.4331, 0.8889, 0.2674], ["O", 0.064, 0.5249, 0.8156], ["O", 0.352, 0.7295, 0.344], ["O", 0.8514, 0.8327, 0.4838], ["In", 0.9647, 0.4813, 0.3842], ["O", 0.1155, 0.0103, 0.6944], ["O", 0.6695, 0.8952, 0.3831], ["Tb", 0.6401, 0.7706, 0.6675], ["O", 0.6701, 0.1919, 0.7923], ["O", 0.3703, 0.113, 0.3927], ["In", 0.025, 0.7797, 0.288], ["O", 0.8192, 0.2305, 0.6678], ["O", 0.1644, 0.3044, 0.7002], ["Tb", 0.7174, 0.3801, 0.5057], ["O", 0.8189, 0.0511, 0.4645], ["O", 0.7847, 0.4801, 0.3848], ["In", 0.6774, 0.5369, 0.3264], ["O", 0.06, 0.1649, 0.4045], ["In", 0.8612, 0.3525, 0.8232], ["O", 0.292, 0.697, 0.2295], ["Tb", 0.0232, 0.4432, 0.5509], ["O", 0.0444, 0.6226, 0.3176], ["Tb", 0.2541, 0.5747, 0.4497], ["O", 0.135, 0.3838, 0.6055], ["Tb", 0.6164, 0.2479, 0.3856], ["O", 0.2582, 0.8427, 0.6455], ["O", 0.3157, 0.589, 0.7375], ["O", 0.605, 0.258, 0.5782], ["O", 0.7571, 0.8001, 0.5959], ["O", 0.0575, 0.1012, 0.5841], ["O", 0.8803, 0.7909, 0.3412], ["O", 0.0213, 0.8325, 0.8053], ["O", 0.4313, 0.7189, 0.6377], ["O", 0.6108, 0.1549, 0.4672], ["O", 0.3721, 0.0767, 0.7546], ["O", 0.2638, 0.1743, 0.4958], ["O", 0.5306, 0.0504, 0.336], ["O", 0.1997, 0.422, 0.868], ["In", 0.1202, 0.4361, 0.7478], ["Tb", 0.3572, 0.3657, 0.8509], ["In", 0.837, 0.7026, 0.5538], ["O", 0.6577, 0.6207, 0.4097], ["Tb", 0.2593, 0.8641, 0.3837], ["In", 0.988, 0.1938, 0.6452], ["Tb", 0.2299, 0.9483, 0.8277], ["O", 0.6261, 0.359, 0.6861], ["O", 0.4775, 0.7094, 0.4663], ["O", 0.4464, 0.072, 0.2275], ["In", 0.6861, 0.1347, 0.5966], ["O", 0.1178, 0.396, 0.2561], ["Tb", 0.5247, 0.5327, 0.4822], ["O", 0.5392, 0.5414, 0.6693], ["In", 0.1911, 0.5689, 0.2978], ["In", 0.7172, 0.0555, 0.3261], ["O", 0.0868, 0.8702, 0.4243], ["Tb", 0.3291, 0.4984, 0.6517], ["Tb", 0.1365, 0.7907, 0.4999], ["O", 0.9918, 0.9016, 0.233], ["O", 0.5483, 0.0209, 0.6624], ["O", 0.9095, 0.6125, 0.4985], ["Tb", 0.6217, 0.7889, 0.8143], ["Tb", 0.8414, 0.4238, 0.6847], ["O", 0.7097, 0.722, 0.7483], ["Tb", 0.3714, 0.1414, 0.2997], ["O", 0.3626, 0.1525, 0.868], ["O", 0.4877, 0.8433, 0.8604], ["O", 0.2139, 0.7857, 0.8844], ["Tb", 0.8416, 0.9823, 0.5447], ["In", 0.0568, 0.6948, 0.6411], ["O", 0.9162, 0.2584, 0.881], ["O", 0.5372, 0.343, 0.4573], ["O", 0.6118, 0.9512, 0.5514], ["Tb", 0.1882, 0.0144, 0.6108], ["H", 0.2686, 0.6338, 0.2001], ["H", 0.532, 0.1374, 0.2123], ["H", 0.8034, 0.5802, 0.2242], ["H", 0.0619, 0.9947, 0.2348], ["H", 0.4938, 0.9177, 0.8806], ["H", 0.1455, 0.7517, 0.9121], ["H", 0.1062, 0.3824, 0.8807], ["H", 0.6598, 0.4625, 0.8741]]}, "structure_after_r2scan": {"lattice_angstrom": [[11.424, 0.0, 0.0], [-5.712, 9.894, 0.0], [0.0, 0.0, 24.675]], "sites_fractional": [["W", 0.202, 0.7166, 0.0492], ["Se", 0.8673, 0.3832, 0.9802], ["Se", 0.8686, 0.38, 0.1165], ["W", 0.3681, 0.0494, 0.0487], ["Se", 0.0307, 0.7131, 0.9841], ["Se", 0.0346, 0.7151, 0.1178], ["W", 0.2005, 0.2144, 0.0481], ["Se", 0.8683, 0.8822, 0.9811], ["Se", 0.8656, 0.8832, 0.1165], ["W", 0.3694, 0.5503, 0.0476], ["Se", 0.0345, 0.2141, 0.98], ["Se", 0.0349, 0.216, 0.1159], ["W", 0.5368, 0.8835, 0.0497], ["Se", 0.2017, 0.5511, 0.9801], ["Se", 0.2002, 0.546, 0.1143], ["W", 0.5352, 0.3828, 0.0475], ["Se", 0.1996, 0.0463, 0.9811], ["Se", 0.2022, 0.0501, 0.117], ["W", 0.7008, 0.7156, 0.0489], ["Se", 0.3675, 0.3822, 0.9802], ["Se", 0.3681, 0.3827, 0.1152], ["W", 0.8676, 0.0497, 0.0481], ["Se", 0.5372, 0.7187, 0.9809], ["Se", 0.5338, 0.7147, 0.1169], ["W", 0.7022, 0.2158, 0.0478], ["Se", 0.3715, 0.8832, 0.9824], ["Se", 0.3687, 0.8833, 0.1168], ["W", 0.8661, 0.5468, 0.0501], ["Se", 0.5347, 0.2149, 0.98], ["Se", 0.5361, 0.2179, 0.1148], ["W", 0.0338, 0.8825, 0.0501], ["Se", 0.7033, 0.5502, 0.981], ["Se", 0.6988, 0.5476, 0.1167], ["W", 0.0334, 0.3806, 0.0472], ["Se", 0.701, 0.0485, 0.9802], ["Se", 0.703, 0.0512, 0.1167], ["O", 0.1118, 0.6533, 0.4268], ["In", 0.5124, 0.2351, 0.8123], ["Tb", 0.7727, 0.8273, 0.2688], ["Tb", 0.283, 0.6998, 0.8582], ["O", 0.3606, 0.8893, 0.4627], ["O", 0.1139, 0.428, 0.3752], ["O", 0.6582, 0.5137, 0.548], ["In", 0.4822, 0.1473, 0.6826], ["O", 0.8099, 0.6183, 0.2576], ["O", 0.4259, 0.3541, 0.7685], ["O", 0.3663, 0.4668, 0.4178], ["In", 0.5385, 0.3925, 0.6125], ["Tb", 0.5824, 0.9355, 0.4608], ["O", 0.1308, 0.3689, 0.4926], ["In", 0.0171, 0.6551, 0.7809], ["O", 0.6327, 0.9134, 0.2594], ["O", 0.931, 0.2733, 0.7668], ["Tb", 0.3844, 0.8229, 0.5776], ["O", 0.8768, 0.1964, 0.5667], ["O", 0.2444, 0.7962, 0.7881], ["O", 0.0756, 0.5695, 0.7139], ["Tb", 0.5084, 0.6711, 0.3717], ["O", 0.4232, 0.6099, 0.8549], ["In", 0.9472, 0.2388, 0.4455], ["Tb", 0.7258, 0.0711, 0.7383], ["O", 0.2048, 0.6473, 0.5359], ["O", 0.3574, 0.2138, 0.6486], ["Tb", 0.0632, 0.242, 0.3181], ["O", 0.0323, 0.8071, 0.5827], ["O", 0.2311, 0.9048, 0.2973], ["O", 0.8993, 0.6766, 0.7085], ["O", 0.8229, 0.2332, 0.3686], ["In", 0.2442, 0.1831, 0.7301], ["In", 0.4068, 0.1061, 0.4879], ["Tb", 0.8762, 0.6801, 0.4258], ["O", 0.5526, 0.3256, 0.3172], ["O", 0.888, 0.0276, 0.3139], ["O", 0.5583, 0.8589, 0.7435], ["O", 0.1008, 0.085, 0.7972], ["O", 0.9022, 0.3811, 0.4715], ["Tb", 0.3484, 0.7816, 0.7146], ["In", 0.2002, 0.28, 0.5477], ["Tb", 0.895, 0.9478, 0.404], ["O", 0.3132, 0.9706, 0.5535], ["O", 0.8065, 0.9768, 0.8034], ["O", 0.8197, 0.4735, 0.7832], ["Tb", 0.2804, 0.2444, 0.4136], ["O", 0.2364, 0.2158, 0.3227], ["O", 0.3933, 0.4321, 0.5698], ["In", 0.9751, 0.151, 0.8306], ["O", 0.5945, 0.6433, 0.2984], ["Tb", 0.928, 0.8919, 0.7461], ["O", 0.8378, 0.9948, 0.6859], ["O", 0.9187, 0.5056, 0.6151], ["Tb", 0.6526, 0.518, 0.745], ["O", 0.6073, 0.4625, 0.8411], ["Tb", 0.429, 0.886, 0.2665], ["O", 0.0727, 0.5299, 0.8313], ["O", 0.3463, 0.725, 0.3445], ["O", 0.8475, 0.8235, 0.4865], ["In", 0.9593, 0.471, 0.3843], ["O", 0.1143, 0.9886, 0.695], ["O", 0.6653, 0.8857, 0.384], ["Tb", 0.6355, 0.7709, 0.6698], ["O", 0.6584, 0.1884, 0.7982], ["O", 0.3656, 0.1062, 0.3931], ["In", 0.0191, 0.7674, 0.2875], ["O", 0.8094, 0.2166, 0.6677], ["O", 0.1554, 0.2971, 0.7056], ["Tb", 0.7114, 0.3732, 0.5035], ["O", 0.8145, 0.0407, 0.4659], ["O", 0.7781, 0.4675, 0.3894], ["In", 0.6753, 0.5298, 0.3291], ["O", 0.0558, 0.1593, 0.4071], ["In", 0.8544, 0.3436, 0.8313], ["O", 0.2825, 0.693, 0.2285], ["Tb", 0.0185, 0.4422, 0.5538], ["O", 0.0353, 0.6081, 0.3164], ["Tb", 0.2462, 0.57, 0.4506], ["O", 0.1325, 0.3802, 0.6087], ["Tb", 0.6099, 0.2361, 0.3853], ["O", 0.2497, 0.8305, 0.647], ["O", 0.3235, 0.5797, 0.7378], ["O", 0.5968, 0.2505, 0.5768], ["O", 0.7522, 0.7959, 0.5981], ["O", 0.0527, 0.099, 0.5878], ["O", 0.8766, 0.7783, 0.3417], ["O", 0.002, 0.8122, 0.8141], ["O", 0.4241, 0.7074, 0.6401], ["O", 0.6074, 0.1487, 0.4684], ["O", 0.3712, 0.0888, 0.755], ["O", 0.2548, 0.1616, 0.5008], ["O", 0.5245, 0.0402, 0.3367], ["O", 0.1641, 0.3483, 0.8398], ["In", 0.1316, 0.4391, 0.7604], ["Tb", 0.3805, 0.4006, 0.8502], ["In", 0.8326, 0.698, 0.5564], ["O", 0.6564, 0.6155, 0.4115], ["Tb", 0.2539, 0.8599, 0.3845], ["In", 0.9836, 0.1913, 0.6484], ["Tb", 0.215, 0.9717, 0.8246], ["O", 0.6347, 0.3524, 0.6872], ["O", 0.4717, 0.704, 0.468], ["O", 0.441, 0.07, 0.2263], ["In", 0.6816, 0.1306, 0.5963], ["O", 0.1184, 0.3911, 0.2565], ["Tb", 0.5211, 0.5315, 0.4845], ["O", 0.5492, 0.5421, 0.6686], ["In", 0.1884, 0.5639, 0.2979], ["In", 0.7124, 0.0443, 0.3274], ["O", 0.081, 0.8702, 0.4261], ["Tb", 0.3294, 0.4872, 0.6559], ["Tb", 0.1335, 0.7872, 0.5026], ["O", 0.9817, 0.8817, 0.2299], ["O", 0.541, 0.0129, 0.6621], ["O", 0.9085, 0.6039, 0.5038], ["Tb", 0.6068, 0.7878, 0.8164], ["Tb", 0.8531, 0.411, 0.6953], ["O", 0.6994, 0.7245, 0.7522], ["Tb", 0.3639, 0.1373, 0.3003], ["O", 0.3568, 0.1829, 0.865], ["O", 0.4941, 0.8815, 0.8594], ["O", 0.2005, 0.8319, 0.8929], ["Tb", 0.8399, 0.9787, 0.5473], ["In", 0.0436, 0.6974, 0.6508], ["O", 0.8967, 0.2336, 0.8844], ["O", 0.5258, 0.3341, 0.4579], ["O", 0.6096, 0.9446, 0.5533], ["Tb", 0.1858, 0.0124, 0.6106], ["H", 0.2624, 0.6253, 0.2012], ["H", 0.5247, 0.1386, 0.2108], ["H", 0.7974, 0.5587, 0.2278], ["H", 0.057, 0.9718, 0.2253], ["H", 0.5295, 0.9772, 0.8546], ["H", 0.1025, 0.7825, 0.8917], ["H", 0.124, 0.3897, 0.8622], ["H", 0.6866, 0.5007, 0.8637]]}, "definitions": "The barrier for holes is the channel's valence edge less the insulator's, and that for electrons is the insulator's conduction edge less the channel's. By our own rule, the glass's valence edge passes over one filled level for every 20 anions, which in oxides usually puts it 0.2 to 0.7 eV under the highest, and with nitrogen can put it further. Its conduction edge passes over up to as many empty levels that are spread over fewer than ten atoms.", "run_times": ["r²SCAN and HSE06 on the channel in our DFT code, 2 runs (3 to 12 atoms): 24 to 45 s each on 16 vCPUs (AMD EPYC, Intel Xeon).", "melt, quench and vibrations of the glass with PET-MAD, 6 runs (100 atoms): 1,605 to 2,419 s each on 4 vCPUs (AMD EPYC).", "r²SCAN relaxation of the glass in our DFT code, 6 runs (100 atoms): 94 to 527 s each on 16 vCPUs (AMD EPYC).", "levels of the glass in our DFT code, once with HSE06 and twice with dielectric-dependent PBE0, 6 runs (100 atoms): 306 to 399 s each on 16 vCPUs (AMD EPYC, Intel Xeon).", "melt and quench of the film with PET-MAD, 16 runs (137 atoms): 2,059 to 2,475 s each on 4 vCPUs (AMD EPYC).", "relaxation of the sheet on the film with PET-MAD and D3, 16 runs (173 atoms): 570 to 3,611 s each on 4 vCPUs (AMD EPYC).", "r²SCAN+rVV10 relaxation of the stack in our DFT code, 16 runs (173 atoms): 100 to 329 s each on 16 vCPUs (AMD EPYC, Intel Xeon)."]}